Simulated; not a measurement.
{"material": "amorphous SiO₂/largely crystalline HfO₂ with an oxide layer of 75% Nb and 25% Dy", "family": "dipole layers between amorphous silica and largely crystalline hafnia", "design": {"dopant": "Dy", "codopant": "Nb", "share": 75}, "added_cations_1e14_per_cm2": {"Dy": 1.81, "Nb": 5.44}, "method": "Learned potentials made this structure. NEP89 quenched the two films, and PET-MAD relaxed them, and then, with every mass set to 25 u, melted the middle of the stack at 5000 K, held it at 3200 K for 4.5 ps, cooled it to 1400 K in 9 ps and then to 100 K, and relaxed it. r²SCAN in our DFT code at 500 eV (PAW, Γ point, dipole correction) then relaxed it for up to 12 steps, towards 0.12 eV/Å. Atoms tagged 0 stayed where the potentials put them, and those tagged 2 moved as one body. The undoped stacks' and crystalline oxides' values were calculated beforehand in our DFT code, with the same PAW files. A threshold shift is the vacuum step of a blank, which is the same stack with a layer of HfO₂, less this stack's. The learned potential is poor for open 4f shells, so it melted Y in place of Dy, and only the DFT relaxation tells the two apart. There Dy is trivalent, with its 4f electrons held in the core, so their levels are left out of the gap.", "check_against_measurements": "This method missed its check: for six elements, differences between mean shifts were 0.32 V off, where 0.25 was allowed and predicting no change gives 0.44. That supports a large change's direction, and not its size. The other quantities are unchecked. Measured with Dy alone, in other stacks: about −0.25 V from a 1 nm cap, of which an unknown share reached the interface (Van Elshocht et al., Journal of Vacuum Science and Technology B 27, 209, 2009). No measured shift was compared for Nb.", "limits": "There is no silicon channel, gate metal or fixed charge, and the layer was put at the interface by hand. The potentials have no explicit long-range electrostatics. PET-MAD's energies favour large dipoles more than r²SCAN's do, so it probably exaggerates differences between layers. The slab's free faces can set its gap. The melt's height is fixed by an assumed volume for each oxide, which the added thickness mostly repeats.", "note": "This is one small glass. Its step scatters from glass to glass by 0.6 to 1.2 V, depending on the layer, so only the mean of many is a prediction. A state's shares are as our DFT code divides it among the atoms, and another division would give other shares.", "caution": "Some of these results are doubtful; see the notes after them.", "zero_of_the_shifts": "The blank only adds HfO₂ to HfO₂, which should shift nothing, yet its vacuum step lies 0.26 ± 0.05 V from that of the stack with no layer, for an unknown cause. So the zero of these shifts is unsure by about that much, and those from the blank were mostly more negative than the measured ones. This layer's mean shift is negative from the blank and positive from the stack with no layer, so the calculation doesn't show which way it moves a threshold.", "threshold_shift_of_all_cells_V": {"mean": -0.151, "standard_error": 0.07, "cells": 128, "mean_from_the_stack_with_no_layer": 0.113}, "r2SCAN": {"vacuum_step_hafnia_less_silica_eV": -2.047, "slab_gap_eV": 3.575, "highest_filled_state_shares": {"O": 0.96, "Si": 0.02, "Hf": 0.0, "Nb": 0.01, "Dy": 0.01}, "lowest_empty_state_shares": {"O": 0.31, "Si": 0.0, "Hf": 0.02, "Nb": 0.66, "Dy": 0.0}, "threshold_shift_V": 0.403, "largest_force_left_eV_per_angstrom": 0.347, "dopants": {"Dy": {"effective_coordination_number": 4.85, "oxygen_bond_angstrom": 2.252, "share_of_its_oxygens_on_Si": 0.33, "share_of_its_oxygens_on_Hf": 0.08}, "Nb": {"effective_coordination_number": 4.19, "oxygen_bond_angstrom": 1.888, "share_of_its_oxygens_on_Si": 0.26, "share_of_its_oxygens_on_Hf": 0.39}}, "Si_O_Si_bridges": 42, "oxygens_on_one_Si": 12, "O_O_bonds": 0}, "structure_from_the_learned_potentials": {"cell_angstrom": [10.5, 10.5, 30.0], "elements": "O O O O O O Si Si Si O O O Si O Si Si Si Si O O O O O Si O O O Si O O Si O O O Si O O O Si O O Si O O O O O Si Si O Si O O O O O Si O O Si O Si O Si Si Si O O Si O O O O Hf Hf O Hf Hf O O Hf O O O Hf O O O O O O O Hf O Hf O O O O O Hf Hf O O O Hf Hf Hf O Hf O Hf O O O Hf O Hf O O O O O Hf O O O O O Hf O O Hf O Hf O O O Hf O O Hf Hf O O O O O O O O O O O O O Nb Nb Nb Dy Dy Nb Nb O O O O O Nb O", "tags": "11001100000011010001100001110101101101101100000100001011100001010101011112222112122221212122212121222122211211112112121221211112221211111111221211111111111111111111111111", "positions_angstrom": [[1.46, 6.042, 10.482], [3.823, 5.444, 10.872], [2.245, 6.961, 6.123], [9.739, 0.756, 5.336], [0.93, 1.183, 11.294], [7.925, 7.816, 11.024], [4.377, 3.445, 6.904], [8.325, 4.834, 6.684], [2.793, 5.748, 7.051], [3.972, 4.904, 6.272], [1.731, 2.239, 8.974], [9.006, 8.667, 5.664], [5.768, 0.121, 12.986], [4.35, 9.657, 12.859], [6.05, 4.673, 8.912], [7.98, 9.416, 11.298], [5.438, 9.182, 6.74], [8.047, 7.608, 6.461], [8.058, 1.578, 7.107], [2.77, 3.065, 11.311], [3.195, 8.037, 10.616], [2.16, 9.079, 7.873], [0.265, 2.458, 6.913], [9.608, 6.411, 8.695], [4.755, 3.789, 8.464], [6.665, 3.689, 10.143], [6.044, 0.323, 14.582], [0.493, 10.119, 11.438], [3.973, 8.956, 6.065], [10.206, 5.405, 12.55], [6.451, 1.424, 6.984], [7.412, 10.193, 9.984], [1.201, 8.82, 16.403], [10.213, 9.863, 7.543], [0.142, 5.244, 11.043], [0.302, 3.674, 10.649], [1.187, 9.284, 5.466], [6.188, 6.112, 9.674], [3.415, 4.364, 12.039], [9.506, 5.06, 7.797], [9.424, 5.888, 10.181], [10.399, 9.15, 17.253], [5.422, 9.258, 8.383], [1.712, 4.614, 7.523], [3.032, 2.526, 6.79], [6.487, 8.022, 6.334], [5.645, 2.652, 6.272], [2.942, 6.526, 10.015], [9.346, 2.083, 6.246], [3.34, 6.514, 8.363], [2.411, 8.58, 6.337], [6.914, 4.845, 7.531], [6.996, 9.704, 12.54], [8.411, 7.38, 8.07], [0.658, 9.47, 9.974], [9.4, 9.998, 11.728], [1.43, 2.517, 10.558], [0.404, 7.352, 8.466], [8.251, 6.157, 5.747], [1.647, 2.975, 7.545], [6.047, 0.08, 6.181], [4.39, 8.831, 11.38], [5.942, 1.275, 8.517], [6.695, 6.732, 11.121], [10.173, 9.781, 5.922], [5.929, 10.402, 9.38], [8.738, 3.546, 5.763], [4.842, 10.174, 10.56], [0.667, 8.96, 8.487], [5.468, 7.666, 11.624], [1.33, 9.346, 12.542], [5.871, 1.561, 12.24], [1.553, 3.319, 15.479], [2.06, 4.482, 23.132], [9.057, 4.476, 23.138], [0.308, 0.341, 22.84], [0.313, 7.066, 24.233], [7.252, 8.244, 20.448], [6.995, 7.166, 18.66], [7.311, 5.591, 22.853], [9.103, 0.409, 19.376], [7.311, 0.342, 22.847], [5.562, 5.922, 24.664], [0.292, 3.062, 22.649], [3.809, 1.813, 24.233], [0.516, 3.959, 18.846], [2.058, 0.673, 24.65], [9.802, 0.194, 17.271], [5.557, 3.11, 24.617], [2.017, 9.408, 20.953], [2.068, 8.366, 24.596], [3.827, 8.315, 22.644], [0.304, 1.814, 24.232], [9.198, 8.077, 17.152], [3.818, 7.068, 24.232], [3.879, 4.387, 19.036], [9.064, 8.363, 24.61], [2.928, 6.915, 14.972], [2.064, 5.926, 24.656], [2.051, 3.112, 24.599], [5.563, 9.727, 23.128], [0.264, 7.912, 20.503], [9.06, 0.668, 24.658], [3.812, 0.342, 22.838], [5.568, 8.364, 24.608], [7.452, 3.149, 20.434], [5.37, 0.296, 19.439], [5.563, 4.477, 23.141], [2.346, 5.538, 16.975], [4.005, 3.133, 20.572], [5.79, 1.92, 20.485], [5.557, 5.686, 19.087], [5.554, 0.667, 24.656], [3.432, 1.388, 19.864], [2.04, 6.8, 20.654], [7.307, 1.814, 24.24], [5.237, 5.917, 16.873], [9.059, 9.727, 23.131], [5.471, 7.005, 20.627], [9.066, 5.92, 24.662], [3.817, 3.063, 22.652], [3.323, 0.588, 15.184], [3.815, 5.59, 22.848], [2.07, 0.137, 19.134], [8.479, 5.214, 16.567], [5.458, 9.487, 21.028], [3.681, 6.937, 18.691], [9.05, 3.111, 24.616], [7.305, 3.06, 22.655], [2.061, 9.731, 23.124], [9.12, 9.48, 20.948], [0.309, 5.588, 22.847], [3.698, 8.085, 20.524], [4.452, 8.75, 16.267], [0.145, 3.044, 20.562], [5.266, 0.945, 17.536], [2.454, 4.879, 13.233], [0.349, 9.246, 18.905], [1.921, 5.349, 19.056], [9.43, 2.635, 16.149], [0.307, 8.313, 22.647], [7.315, 7.067, 24.239], [8.842, 6.432, 18.168], [7.317, 8.312, 22.65], [9.079, 4.295, 21.011], [1.854, 1.084, 17.41], [4.846, 3.997, 12.724], [7.896, 3.324, 13.155], [7.244, 9.924, 19.214], [0.324, 6.611, 18.799], [0.14, 5.783, 15.048], [0.528, 1.219, 19.825], [5.674, 4.38, 20.941], [7.076, 5.582, 12.214], [8.898, 1.765, 20.863], [2.062, 3.998, 20.945], [0.625, 1.718, 16.11], [7.933, 3.384, 17.07], [3.79, 6.946, 16.714], [8.702, 5.179, 13.932], [2.112, 9.329, 14.47], [1.785, 5.172, 15.04], [6.487, 3.397, 12.021], [3.799, 9.481, 19.005], [8.007, 2.081, 18.603], [7.256, 4.509, 18.796], [0.647, 0.58, 14.756], [8.912, 7.05, 20.295], [4.826, 0.082, 15.975], [6.581, 3.08, 16.053]]}, "structure_after_r2SCAN": {"cell_angstrom": [10.5, 10.5, 30.0], "elements": "O O O O O O Si Si Si O O O Si O Si Si Si Si O O O O O Si O O O Si O O Si O O O Si O O O Si O O Si O O O O O Si Si O Si O O O O O Si O O Si O Si O Si Si Si O O Si O O O O Hf Hf O Hf Hf O O Hf O O O Hf O O O O O O O Hf O Hf O O O O O Hf Hf O O O Hf Hf Hf O Hf O Hf O O O Hf O Hf O O O O O Hf O O O O O Hf O O Hf O Hf O O O Hf O O Hf Hf O O O O O O O O O O O O O Nb Nb Nb Dy Dy Nb Nb O O O O O Nb O", "tags": "11001100000011010001100001110101101101101100000100001011100001010101011112222112122221212122212121222122211211112112121221211112221211111111221211111111111111111111111111", "positions_angstrom": [[1.462, 5.986, 10.452], [3.852, 5.465, 10.82], [2.245, 6.961, 6.123], [9.739, 0.756, 5.336], [0.805, 1.258, 11.237], [7.855, 7.848, 11.065], [4.377, 3.445, 6.904], [8.325, 4.834, 6.684], [2.793, 5.748, 7.051], [3.972, 4.904, 6.272], [1.731, 2.239, 8.974], [9.006, 8.667, 5.664], [5.684, 0.2, 12.93], [4.278, 9.756, 12.811], [6.05, 4.673, 8.912], [7.885, 9.446, 11.345], [5.438, 9.182, 6.74], [8.047, 7.608, 6.461], [8.058, 1.578, 7.107], [2.561, 3.226, 11.4], [3.092, 8.048, 10.617], [2.16, 9.079, 7.873], [0.265, 2.458, 6.913], [9.608, 6.411, 8.695], [4.755, 3.789, 8.464], [6.682, 3.71, 10.114], [5.859, 0.576, 14.516], [0.382, 10.2, 11.374], [3.973, 8.956, 6.065], [10.341, 5.226, 12.576], [6.451, 1.424, 6.984], [7.299, 10.212, 10.047], [0.577, 9.64, 16.091], [10.213, 9.863, 7.543], [0.133, 5.212, 11.004], [0.17, 3.69, 10.456], [1.187, 9.284, 5.466], [6.167, 6.141, 9.637], [3.351, 4.496, 12.051], [9.506, 5.06, 7.797], [9.422, 5.962, 10.217], [9.804, 10.077, 16.918], [5.422, 9.258, 8.383], [1.712, 4.614, 7.523], [3.032, 2.526, 6.79], [6.487, 8.022, 6.334], [5.645, 2.652, 6.272], [2.928, 6.532, 9.998], [9.346, 2.083, 6.246], [3.34, 6.514, 8.363], [2.411, 8.58, 6.337], [6.914, 4.845, 7.531], [6.93, 9.744, 12.617], [8.411, 7.38, 8.07], [0.588, 9.494, 9.956], [9.308, 10.049, 11.716], [1.344, 2.583, 10.522], [0.404, 7.352, 8.466], [8.251, 6.157, 5.747], [1.647, 2.975, 7.545], [6.047, 0.08, 6.181], [4.271, 8.892, 11.356], [5.942, 1.275, 8.517], [6.6, 6.788, 11.086], [10.173, 9.781, 5.922], [5.85, 10.422, 9.384], [8.738, 3.546, 5.763], [4.685, 10.217, 10.488], [0.667, 8.96, 8.487], [5.386, 7.75, 11.569], [1.243, 9.492, 12.494], [5.817, 1.579, 12.087], [0.983, 4.16, 15.248], [1.514, 5.504, 22.775], [8.511, 5.497, 22.781], [-0.238, 1.362, 22.484], [-0.232, 8.087, 23.876], [6.701, 9.247, 20.102], [6.453, 8.134, 18.362], [6.765, 6.613, 22.496], [8.564, 1.393, 19.026], [6.765, 1.364, 22.49], [5.017, 6.943, 24.308], [-0.253, 4.084, 22.292], [3.264, 2.834, 23.876], [-0.079, 4.97, 18.497], [1.512, 1.694, 24.293], [9.264, 1.154, 16.849], [5.011, 4.132, 24.261], [1.459, 10.416, 20.59], [1.522, 9.387, 24.24], [3.281, 9.336, 22.288], [-0.241, 2.835, 23.875], [8.564, 9.058, 16.922], [3.272, 8.089, 23.876], [3.336, 5.372, 18.708], [8.518, 9.384, 24.253], [2.475, 7.659, 14.619], [1.518, 6.947, 24.299], [1.506, 4.134, 24.242], [5.018, 10.749, 22.772], [-0.273, 8.915, 20.163], [8.514, 1.689, 24.301], [3.267, 1.364, 22.482], [5.022, 9.385, 24.251], [6.912, 4.138, 20.092], [4.828, 1.3, 19.076], [5.017, 5.498, 22.784], [1.822, 6.38, 16.631], [3.462, 4.121, 20.221], [5.238, 2.93, 20.116], [5.023, 6.669, 18.767], [5.009, 1.689, 24.299], [2.881, 2.402, 19.459], [1.502, 7.801, 20.319], [6.762, 2.835, 23.883], [4.753, 6.806, 16.592], [8.513, 10.748, 22.774], [4.912, 8.012, 20.304], [8.52, 6.942, 24.305], [3.272, 4.085, 22.295], [3.135, 1.479, 14.596], [3.269, 6.611, 22.491], [1.535, 1.112, 18.778], [8.098, 6.119, 16.317], [4.923, 10.504, 20.677], [3.128, 7.9, 18.344], [8.505, 4.132, 24.259], [6.76, 4.082, 22.298], [1.516, 10.753, 22.768], [8.58, 10.494, 20.601], [-0.236, 6.61, 22.49], [3.156, 9.07, 20.171], [3.63, 9.668, 15.985], [-0.401, 4.036, 20.207], [4.781, 1.901, 17.165], [2.509, 5.302, 13.166], [-0.228, 10.258, 18.557], [1.367, 6.323, 18.708], [8.904, 3.621, 15.658], [-0.238, 9.334, 22.29], [6.77, 8.089, 23.883], [8.309, 7.372, 17.892], [6.771, 9.333, 22.293], [8.532, 5.29, 20.655], [1.399, 1.852, 16.944], [4.745, 3.984, 12.71], [7.836, 3.364, 13.033], [6.703, 10.914, 18.865], [-0.208, 7.617, 18.475], [-0.274, 6.671, 14.634], [-0.009, 2.25, 19.377], [5.133, 5.381, 20.593], [6.954, 5.63, 12.173], [8.367, 2.749, 20.514], [1.507, 4.997, 20.58], [0.091, 2.521, 15.735], [7.459, 4.338, 16.731], [3.254, 7.752, 16.368], [8.559, 5.314, 13.785], [1.79, 10.117, 14.368], [1.334, 5.939, 14.619], [6.399, 3.427, 11.97], [3.273, 10.469, 18.67], [7.476, 3.049, 18.257], [6.73, 5.487, 18.463], [0.312, 1.445, 14.36], [8.375, 8.055, 19.996], [4.412, 0.883, 15.666], [6.169, 4.133, 15.614]]}, "notes_on_the_results": {"known_limit": "Where our DFT code holds a lanthanide's 4f shell in the core, it uses pslibrary's PAW files with an added f projector. That projector was set by agreement with VASP, so a repeat in VASP isn't wholly independent. "}, "run_times": ["melt and quench of 2 cells with the learned potential PET-MAD, 64 runs (170 atoms): 2,602 to 6,623 s each on 4 vCPUs (AMD EPYC, Intel Xeon).", "r²SCAN relaxation in our DFT code, 128 runs (170 atoms): 112 to 731 s each on 16 vCPUs (AMD EPYC, Intel Xeon).", "HSE06 single point in our DFT code, 4 runs (170 atoms): 587 to 910 s each on 16 vCPUs (AMD EPYC, Intel Xeon)."]}